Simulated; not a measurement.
{"formula": "CdSiSb2", "space_group": "I-42d", "property": "quasiparticle band gap", "method": {"name": "G₀W₀ from r²SCAN, without phonons or spin–orbit coupling, but for the values that name the coupling", "program": "dft", "known_error": "In our tests on 16 semiconductors with heavy atoms, none an oxide, G₀W₀ from r²SCAN missed the measured band gap by 0.2 eV on average without spin–orbit coupling, and by 0.13 with it."}, "notes": ["For the gap with spin–orbit coupling, each band edge is moved as the coupling moves it in r²SCAN.", "The DFT code gives the quasiparticle levels, and our own scripts extrapolate them in plane waves and k-points and interpolate them onto a denser mesh of k-points."], "caution": "Some of these results are doubtful; see the notes after them.", "structure": {"cell": {"a": 6.318, "c": 11.984}, "sites": [["Cd", "4a", 0, 0, 0], ["Si", "4b", 0, 0, 0.5], ["Sb", "8d", 0.2788, 0.25, 0.125]], "relaxed_in": "r²SCAN+rVV10", "starting_structure": "a calculated one from the Alexandria database"}, "values": {"band_gap_eV": 0.93, "gap_type": "direct", "valence_top_at": "Γ", "conduction_bottom_at": "Γ", "least_direct_gap_eV": 0.93, "numerical_error_eV": 0.06, "quasiparticle_weight_at_valence_top": 0.76, "quasiparticle_weight_at_conduction_bottom": 0.77, "gap_between_the_same_states_in_r²SCAN_eV": 0.65, "gap_between_the_same_states_with_bare_exchange_eV": 5.2, "band_gap_with_spin_orbit_eV": 0.79, "least_direct_gap_with_spin_orbit_eV": 0.79}, "ground_state": {"method": "r²SCAN+rVV10", "program": "dft", "energy_above_hull_meV_per_atom": 79, "band_gap_eV": 0.65, "band_gap_with_spin_orbit_eV": 0.51, "magnetic_order": "none"}, "notes_on_the_results": {"notes": ["Those differ slightly, which adds to the error of any difference between the runs, and can by itself fail a check.", "G₀W₀ starts from r²SCAN without rVV10, whose gap on this structure is 0.65 eV.", "On 64 k-points, with the screening and the empty bands cut off at 100 eV, G₀W₀'s gap is an unconverged 0.99 eV. Extrapolating the mesh, from 32 and 64 points, changes that by +0.04 eV. Extrapolating the basis, by runs with harder PAW files and cutoffs of up to 260 eV on a coarser mesh, and by a remainder that is fitted to higher cutoffs in small cells, changes it by −0.09 eV. The numerical error is about ±0.06 eV, mostly from the basis."]}, "run_times": {"this_property": ["G₀W₀@r²SCAN quasiparticle energies with their ground state, 2 runs (8 atoms, 597 bands, 100 eV screening cutoff): 12 s (4 k-points) and 53 s (32 k-points) on 4 vCPUs (AMD EPYC).", "G₀W₀@r²SCAN quasiparticle energies with their ground state (8 atoms, 4×4×4 k-mesh, 597 bands, 100 eV screening cutoff): 42 s on 16 vCPUs (AMD EPYC).", "G₀W₀@r²SCAN quasiparticle energies with their ground state, 2 runs (8 atoms, 4 k-points): 1.9 min (650 bands, 105 eV screening cutoff) and 5.0 min (1,217 bands, 165 eV screening cutoff) on 4 vCPUs (AMD EPYC).", "G₀W₀@r²SCAN quasiparticle energies with their ground state (8 atoms, 4 k-points, 2,343 bands, 260 eV screening cutoff): 9.7 min on 16 vCPUs (AMD EPYC).", "r²SCAN+rVV10 single point with band energies, 2 runs (8 atoms, 5×5×5 k-mesh): 8 s (bands at 1 k-point) and 12 s (bands at 8 k-points) on 4 vCPUs (AMD EPYC).", "r²SCAN single point, 2 runs (8 atoms): 6 s (36 k-points) and 9 s (200 k-points) on 4 vCPUs (AMD EPYC).", "r²SCAN single point with band energies, 2 runs (8 atoms, 5×5×5 k-mesh): 9 s (bands at 3 k-points) and 19 s (bands at 61 k-points) on 4 vCPUs (AMD EPYC).", "r²SCAN+SOC single point with band energies (8 atoms, 75 k-points, with a search for the band edges over many further k-points): 13 s on 16 vCPUs (AMD EPYC).", "r²SCAN single point with band energies (8 atoms, 5×5×5 k-mesh, bands at 1 k-point): 10 s on 4 vCPUs (AMD EPYC).", "Together these used 3.4 vCPU-hours."]}}